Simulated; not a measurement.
{"formula": "AuSbS3", "space_group": "P2_1/c", "property": "effective masses", "method": {"name": "r²SCAN+rVV10 without spin–orbit coupling or phonons, as the bare bands' conductivity masses, averaged over each edge's carriers at 300 K", "program": "The DFT code and BoltzTraP2 26.3.1", "known_error": "In our tests against HSE06 with spin–orbit coupling, r²SCAN's mean masses were 8% off for the electrons of 12 semiconductors and 13% off for the holes of nine, which were mostly too light."}, "notes": ["A carrier's mass is the harmonic mean over directions.", "The distance to the next band is the least at one k-point, among the states within 0.1 eV of the edge.", "Spin–orbit coupling on its heavy atoms can change the masses markedly.", "Coordinates of k are in the reciprocal axes of the conventional cell.", "The remaining notes are on the crystal's structure and ground state.", "Without spin–orbit coupling, a narrow gap in r²SCAN+rVV10 of a compound of Sb, Te, Hg or Tl can be too wide as well as too narrow."], "caution": "Some of these results are doubtful; see the notes after them.", "values": {"electron_mass_mₑ": 0.41, "electron_masses_by_direction_mₑ": {"at 11° from the normal to the bc plane": 0.19, "at 11° from c": 0.89, "along b": 1.0}, "electron_density_of_states_mass_mₑ": 0.8, "effective_density_of_conduction_states_at_300_K_per_cm3": 1.8e+19, "conduction_bottom_at": "near k = (0.16, 0, −0.31)", "distance_to_the_next_conduction_band_eV": 0.18, "hole_mass_mₑ": 1.9, "hole_masses_by_direction_mₑ": {"at 5° from the normal to the bc plane": 1.7, "along b": 1.9, "at 5° from c": 2.3}, "hole_density_of_states_mass_mₑ": 3.4, "effective_density_of_valence_states_at_300_K_per_cm3": 1.6e+20, "valence_top_at": "Γ", "distance_to_the_next_valence_band_eV": 0.01}, "structure": {"cell": {"a": 8.609, "b": 6.119, "c": 11.309, "beta": 119.13}, "sites": [["Au", "4e", 0.0942, 0.229, 0.1038], ["Sb", "4e", 0.2785, 0.7225, 0.2757], ["S", "4e", 0.0126, 0.0321, 0.3298], ["S", "4e", 0.1989, 0.5964, 0.5476], ["S", "4e", 0.38, 0.1412, 0.7508]], "relaxed_in": "r²SCAN+rVV10", "starting_structure": "a calculated one from the Alexandria database"}, "ground_state": {"method": "r²SCAN+rVV10", "program": "dft", "energy_above_hull_meV_per_atom": 88, "magnetic_order": "none"}, "notes_on_the_results": {"notes": ["With spin–orbit coupling the valence top is at a point near k = (0, 0.33, 0), so the holes' masses may differ from these."]}, "run_times": {"this_property": ["r²SCAN+rVV10 single point with band energies, 6 runs (20 atoms, 50 k-points): from 14 s (bands at 39 k-points) to 54 s (bands at 320 k-points) on 16 vCPUs (AMD EPYC), summing to 3.1 min.", "BoltzTraP2, band interpolation and Boltzmann transport (20 atoms, 8 bands, 780 irreducible k-points): 34 s on 4 vCPUs (AMD EPYC).", "Together these used 52 vCPU-minutes."]}}